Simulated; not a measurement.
{"formula": "MgFeNi2C", "space_group": "P4/mmm", "property": "magnetic moments under pressure", "method": {"name": "r²SCAN, from cells of slightly less and more volume with the shape and atoms relaxed, at 0 K", "program": "dft", "known_error": "In our tests of r²SCAN on three strongly magnetic metals, the net moment's fall with pressure was within 12% of the measured one in two of them, but three times too small in YFe₂, and in 29 crystals whose d ln m/d ln V was 1 or more, another meta-GGA found no magnetic order in half, and typically differed by a factor of two in the rest."}, "notes": ["The remaining notes are on the crystal's structure and ground state.", "r²SCAN puts the magnetic metals Cr, Fe and Co too low in energy beside many of their compounds, so one that has been made can seem unstable, most of all where that element is among its competing phases.", "r²SCAN can give a metal moments that are too large, or that the real one lacks, and can choose the wrong order."], "values": {"log_moment_slope_with_log_volume": 1.54, "hydrostatic_bulk_modulus_GPa": 163}, "structure": {"cell": {"a": 3.819, "c": 3.799}, "sites": [["Mg", "1a", 0, 0, 0], ["Fe", "1c", 0.5, 0.5, 0], ["Ni", "2e", 0, 0.5, 0.5], ["C", "1d", 0.5, 0.5, 0.5]], "relaxed_in": "r²SCAN", "starting_structure": "a calculated one from the Alexandria database"}, "ground_state": {"method": "r²SCAN", "program": "dft", "energy_above_hull_meV_per_atom": 85, "magnetic_order": "antiferromagnetic"}, "notes_on_the_results": {"notes": ["With 2% less and more volume (steps of 0.02 in ln V), and the shape and atoms relaxed, in the same magnetic order, the pressure changes by +3.40 and −3.13 GPa, which is a bulk modulus of 163 GPa. Each 1% of volume changes a by 0.32% and c by 0.37%.", "The integral of the spin density's size, which is 0.50 μB per atom, changes by −3.18% when squeezed and by +2.96% when stretched, so d ln m/d ln V is 1.54."]}, "run_times": {"this_property": ["r²SCAN relaxation in a fixed cell, 5 runs (10 atoms, 784 k-points, spin-polarised, 1 step): 12 to 22 s each on 16 vCPUs (Intel Xeon), summing to 85 s."]}}